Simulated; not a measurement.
{"formula": "Hf2Mn", "space_group": "Fd-3m", "property": "phonon-limited electrical resistivity", "method": {"name": "An attempt at harmonic phonons and their coupling to the electrons by linear response in r²SCAN, without spin–orbit coupling, and then at the Boltzmann equation, whose result our own script scales to the converged plasma energy", "program": "dft", "known_error": "In our tests it gave 0.35 to 1.6 times the measured resistivities of 37 compounds, and typically 0.85 times."}, "notes": ["Its metals are perfectly ordered here, and a real alloy of them may not be. The resistivity is the ordered model's. Scattering by disorder is left out, and can far outweigh the phonons', so the disordered alloy's may be many times higher.", "The remaining notes are on the crystal's structure and ground state.", "r²SCAN can give a metal moments that are too large, or that the real one lacks, and can choose the wrong order.", "r²SCAN's large moments on Mn made several metals' volumes over 5% too large in our tests."], "caution": "Some of these results are doubtful; see the notes after them.", "values": {"resistivity_300K_microohm_cm": null}, "structure": {"origin_choice": 2, "cell": {"a": 12.25}, "sites": [["Hf", "16c", 0, 0, 0], ["Hf", "48f", 0.4363, 0.125, 0.125], ["Mn", "32e", 0.2113, 0.2113, 0.2113]], "relaxed_in": "r²SCAN", "starting_structure": "a calculated one from the Materials Project"}, "ground_state": {"method": "r²SCAN", "program": "dft", "energy_above_hull_meV_per_atom": 37, "magnetic_order": "antiferromagnetic"}, "notes_on_the_results": {"notes": ["No value is given. The ground state has moments, which a run in PBEsol didn't keep, and this calculation is of the crystal without them.", "The run's numbers follow all the same. They may be far off.", "The DFT code relaxed the crystal again in r²SCAN, where its volume is 7.2% smaller. Linear response gave its harmonic phonons and their coupling to the electrons, on a mesh that stands for a supercell 12 Å wide. The electrons' smearing of 0.4 eV, with which the phonons were calculated, can hide a weak charge-density wave. For the sums over the Fermi surface, the phonons and their coupling were interpolated onto a much denser mesh.", "By the Boltzmann equation, phonons give a perfect crystal 84.3 μΩ cm at 300 K.", "Carriers, in r²SCAN: a plasma energy of 1.52 eV, 0.42 states per eV per atom at the Fermi level, and a root mean square speed of 0.19 × 10⁶ m/s. The density of states is averaged over much less than 0.1 eV, and a mean over that range differs from it.", "Scattering: λ = 0.16, and λ_tr = 0.16 with each collision counted by how much it turns the current. Half of λ_tr comes from phonons under 19.7 meV. The lifetime, by Drude's formula, is 25.1 fs.", "In μΩ cm, the resistivity is 1207 λ_tr over the square of the plasma energy in eV, times 0.96 for how fully 300 K excites the phonons, and times 1.04 for the rest: the current favours the states that scatter least, and the bands change within kT of the Fermi level. With only the temperature and the phonons' excitation changed, as in Ziman's formula, it rises by 0.363% per K at 300 K, and falls to 13.0 μΩ cm at 77 K, where that formula errs high. Half of the resistivity at 77 K comes from phonons under 12.7 meV.", "The mean free path, weighted by the current, is 5.63 nm. A square wire 8 nm wide along an edge of the cubic cell would have 130 μΩ cm, if its walls scatter every electron diffusely. Wires in other directions may differ: in our two tests on cubic metals, they gave up to 7% more in NiAl, and about twice as much in ReO₃.", "By Drude's formula, the resistivity is scaled from the plasma energy on the Fermi surface's mesh to the converged one. The mean free path isn't scaled, and its change with the mesh isn't given. With an eighth of the points on the mesh for the Fermi surface, the resistivity comes out within 1%, and the wire's differs by under 1%. The density of states on the mesh for the Fermi surface is 3% below the converged one, so λ is probably about as much too low. The figure that is given for the states at the Fermi level is the converged one, and not the mesh's. The phonons' own mesh wasn't refined. At q = (0.5, 0.5, 0.5) in the reciprocal axes of the cell that is given, where a distortion would double the primitive cell, the phonons are merely interpolated, so an instability there could be missed.", "The remaining notes are on the crystal's structure and ground state.", "Learned potentials relaxed some other structures of this formula and put them higher, and DFT didn't calculate them, so one may still be lower.", "In its magnetic order, a distortion strains the crystal by up to 0.4% and shifts atoms by up to 0.03 Å, which is averaged out in the structure that is given."]}, "run_times": {"this_property": ["r²SCAN single point, 2 runs (24 atoms): 16 s (3×3×3 k-mesh) and 55 s (6×6×6 k-mesh) on 4 vCPUs (AMD EPYC).", "r²SCAN relaxation (24 atoms, 5×5×5 k-mesh, 6 steps): 17 s on 16 vCPUs (AMD EPYC).", "r²SCAN DFPT electron–phonon coupling with its ground state, Boltzmann resistivity and Eliashberg equations (24 atoms, 108 k-points, 4-point q-mesh, 2,048-point fine k- and q-mesh): 1.9 h on 60 vCPUs (Intel Xeon).", "Together these used 112 vCPU-hours."]}}